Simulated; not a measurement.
{"formula": "Rb2In7Bi", "space_group": "P-4m2", "property": "electric field gradients and quadrupole couplings", "method": {"name": "r²SCAN", "program": "dft", "known_error": "In our tests on 74 crystals, 83 quadrupole couplings of various elements lay typically 10% from the measured ones, and within 25% four times in five, though small ones can be far off."}, "notes": ["The gradients are for atoms at rest. Vzz is the tensor's principal value of largest size. A coupling is the size of eQVzz/h, for the isotope's tabulated quadrupole moment Q (Stone, IAEA, INDC(NDS)-0833, 2021, and for Bi arXiv:2503.19488). A site's number counts its element's sites in the structure's order. The gradients are calculated with harder PAW data than usual, which can change the gradients at elements other than Bi by about a tenth.", "Spin–orbit coupling is left out, which can move the gradients at and beside In and Bi. In our tests it moved some heavy elements' by next to nothing, and Bi's in Bi₂Se₃ by over half."], "caution": "Some of these results are doubtful; see the notes after them.", "structure": {"cell": {"a": 5.096, "c": 12.451}, "sites": [["Rb", "2g", 0, 0.5, 0.2488], ["In", "1a", 0, 0, 0], ["In", "1b", 0.5, 0.5, 0], ["In", "1c", 0.5, 0.5, 0.5], ["In", "2g", 0, 0.5, 0.6378], ["In", "2g", 0, 0.5, 0.8701], ["Bi", "1d", 0, 0, 0.5]], "relaxed_in": "r²SCAN", "starting_structure": "a calculated one from the Alexandria database"}, "values": {"sites": {"Rb": {"Vzz_1e21_V_per_m2": -0.98, "asymmetry": 0.67, "isotope": "87Rb", "quadrupole_coupling_size_MHz": 3.16, "highest_NQR_line_MHz": 1.69}, "In1": {"Vzz_1e21_V_per_m2": -8.08, "asymmetry": 0.0, "isotope": "115In", "quadrupole_coupling_size_MHz": 151, "highest_NQR_line_MHz": 25.1}, "In2": {"Vzz_1e21_V_per_m2": -8.44, "asymmetry": 0.0, "isotope": "115In", "quadrupole_coupling_size_MHz": 158, "highest_NQR_line_MHz": 26.3}, "In3": {"Vzz_1e21_V_per_m2": -11.9, "asymmetry": 0.0, "isotope": "115In", "quadrupole_coupling_size_MHz": 222, "highest_NQR_line_MHz": 37.0}, "In4": {"Vzz_1e21_V_per_m2": 10.4, "asymmetry": 0.8, "isotope": "115In", "quadrupole_coupling_size_MHz": 194, "highest_NQR_line_MHz": 30.6}, "In5": {"Vzz_1e21_V_per_m2": -3.66, "asymmetry": 0.14, "isotope": "115In", "quadrupole_coupling_size_MHz": 68.4, "highest_NQR_line_MHz": 11.4}, "Bi": {"Vzz_1e21_V_per_m2": -40.2, "asymmetry": 0.0, "Vzz_axis": "along c", "isotope": "209Bi", "quadrupole_coupling_size_MHz": 410, "highest_NQR_line_MHz": 68.4}}}, "ground_state": {"method": "r²SCAN", "program": "dft", "energy_above_hull_meV_per_atom": 21, "magnetic_order": "none"}, "notes_on_the_results": {"notes": ["By Löwdin's projections, Bi's p orbital along the axis of Vzz holds 1.22 electrons, and the two across it 0.99 each on average. These counts move charge from anions to cations, so they compare only between sites with like neighbours, and to about 0.03 electron. In our tests such counts followed large changes of a gradient, but not always those of about 10%.", "At Rb, In1, In2, In3, In4 and In5, a coarser mesh of k-points may change the gradient by up to a quarter, or by 0.04 × 10²¹ V/m² where it is small.", "Where the asymmetry is near 1, Vzz's sign and axis say little."]}, "run_times": {"this_property": ["r²SCAN single point with electric field gradients, 2 runs (10 atoms, 800 eV cutoff): 59 s (588 k-points) and 1.8 min (1,280 k-points) on 16 vCPUs (Intel Xeon).", "r²SCAN single point (10 atoms, 294 k-points): 51 s on 4 vCPUs (Intel Xeon).", "Together these used 48 vCPU-minutes."]}}